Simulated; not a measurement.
{"formula": "KYbP3O9", "space_group": "P-6c2", "property": "phonon spectrum", "method": {"name": "harmonic phonons by finite displacements in r²SCAN", "program": "Our DFT code for the forces and phonopy 4.13 for the interpolation, with our own scripts for the force constants and sums", "known_error": "In our tests of r²SCAN, 11 of 136 crystals with a measured structure had an imaginary mode, and in 7 crystals whose lowest mode was at 20i to 73i cm⁻¹, VASP's lay within 9 cm⁻¹ of it."}, "notes": ["The electrons are smeared by 0.15 eV, which weakens any anomaly that comes from the Fermi surface.", "The zone's boundary is listed only where a wave doubles the cell.", "The k-points can move a metal's low modes far: in our tests a denser mesh raised one by half in one metal, and made a large imaginary one real in another.", "A negative frequency is an imaginary one.", "Wavevectors q are in the reciprocal axes of the conventional cell.", "The values leave out spin–orbit coupling.", "The remaining notes are on the crystal's structure and ground state.", "r²SCAN binds trivalent Yb too weakly, by about 0.6 eV for each Yb atom beyond its usual error, and divalent YbCl₂ by 0.4, in our tests against measurement."], "caution": "Some of these results are doubtful; see the notes after them.", "structure": {"cell": {"a": 6.846, "c": 10.436}, "sites": [["K", "2a", 0, 0, 0], ["Yb", "2c", "1/3", "2/3", 0], ["P", "6k", 0.4347, 0.0661, 0.25], ["O", "6k", 0.4418, 0.3036, 0.25], ["O", "12l", 0.0516, 0.3815, 0.1275]], "relaxed_in": "r²SCAN", "starting_structure": "a guess, made by putting other elements into another crystal's structure, and relaxing or resizing it with learned potentials"}, "values": {"has_imaginary_modes": null, "highest_frequency_cm-1": 1296, "optical_frequencies_at_gamma_cm-1": [55, 55, 56, 69, 74, 74, 89, 89, 97, 97, 108, 108, 116, 116, 126, 126, 131, 135, 135, 137, 137, 137, 143, 156, 156, 170, 171, 298, 298, 302, 302, 316, 333, 337, 341, 352, 352, 355, 355, 358, 358, 358, 358, 464, 467, 467, 470, 471, 471, 479, 479, 480, 480, 518, 530, 594, 595, 622, 628, 746, 746, 748, 748, 910, 910, 1014, 1014, 1016, 1016, 1091, 1091, 1093, 1093, 1150, 1153, 1228, 1228, 1230, 1231, 1231, 1296], "frequencies_at_zone_boundary_cm-1": {"M": [11, 17, 37, 47, 47, 64, 65, 68, 76, 93, 95, 98, 106, 107, 112, 115, 117, 121, 126, 135, 137, 141, 142, 142, 145, 148, 151, 154, 156, 166, 286, 288, 297, 297, 313, 318, 334, 345, 355, 357, 360, 362, 362, 362, 365, 369, 460, 461, 465, 467, 470, 471, 485, 485, 497, 499, 518, 529, 595, 595, 628, 630, 746, 747, 752, 758, 910, 910, 1020, 1021, 1028, 1049, 1084, 1088, 1093, 1107, 1156, 1158, 1227, 1230, 1231, 1232, 1247, 1268], "L": [30, 30, 46, 46, 60, 60, 72, 72, 80, 80, 97, 97, 108, 108, 111, 111, 117, 117, 132, 132, 135, 135, 142, 142, 145, 145, 153, 153, 163, 163, 287, 287, 297, 297, 315, 315, 339, 339, 357, 357, 359, 359, 362, 362, 368, 368, 460, 460, 468, 468, 469, 469, 485, 485, 499, 499, 524, 524, 595, 595, 629, 629, 747, 747, 754, 754, 910, 910, 1020, 1020, 1039, 1039, 1089, 1089, 1093, 1093, 1157, 1157, 1232, 1232, 1239, 1239, 1252, 1252], "A": [40, 40, 40, 40, 59, 59, 79, 79, 79, 79, 87, 87, 92, 92, 115, 115, 115, 115, 128, 128, 128, 128, 148, 148, 148, 148, 149, 149, 171, 171, 300, 300, 300, 300, 327, 327, 337, 337, 355, 355, 355, 355, 357, 357, 357, 357, 467, 467, 469, 469, 469, 469, 480, 480, 480, 480, 523, 523, 594, 594, 623, 623, 747, 747, 747, 747, 910, 910, 1015, 1015, 1015, 1015, 1092, 1092, 1092, 1092, 1148, 1148, 1229, 1229, 1229, 1229, 1269, 1269]}, "dispersion_cm-1": {"(ζ, 0, 0)": {"ζ = 0": [0, 0, 0, 55, 55, 56, 69, 74, 74, 89, 89, 97, 97, 108, 108, 116, 116, 126, 126, 131, 135, 135, 137, 137, 137, 143, 156, 156, 170, 171, 297, 297, 302, 302, 316, 333, 337, 341, 352, 352, 355, 355, 358, 358, 358, 358, 464, 467, 467, 470, 471, 471, 479, 479, 480, 480, 518, 530, 594, 595, 622, 628, 746, 746, 748, 748, 910, 910, 1014, 1014, 1016, 1016, 1091, 1091, 1093, 1093, 1150, 1153, 1228, 1228, 1230, 1231, 1231, 1296], "ζ = 1/4*": [25, 32, 41, 43, 49, 58, 69, 72, 76, 92, 95, 98, 100, 102, 109, 114, 116, 124, 125, 130, 133, 133, 141, 143, 144, 146, 154, 155, 165, 167, 292, 294, 298, 299, 314, 327, 333, 342, 354, 355, 357, 359, 359, 360, 362, 364, 461, 465, 466, 467, 471, 471, 482, 482, 491, 492, 518, 529, 595, 595, 624, 628, 747, 747, 750, 754, 910, 910, 1017, 1017, 1022, 1033, 1088, 1090, 1092, 1097, 1154, 1156, 1228, 1230, 1230, 1232, 1236, 1285], "ζ = 1/2": [11, 17, 37, 47, 47, 64, 65, 68, 76, 93, 95, 98, 106, 107, 112, 115, 117, 121, 126, 135, 137, 141, 142, 142, 145, 148, 151, 154, 156, 166, 286, 288, 297, 297, 313, 318, 334, 345, 355, 357, 360, 362, 362, 362, 365, 369, 460, 461, 465, 467, 470, 471, 485, 485, 497, 499, 518, 529, 595, 595, 628, 630, 746, 747, 752, 758, 910, 910, 1020, 1021, 1028, 1049, 1084, 1088, 1093, 1107, 1156, 1158, 1227, 1230, 1231, 1232, 1247, 1268]}, "(ζ, ζ, 0)": {"ζ = 0": [0, 0, 0, 55, 55, 56, 69, 74, 74, 89, 89, 97, 97, 108, 108, 116, 116, 126, 126, 131, 135, 135, 137, 137, 137, 143, 156, 156, 170, 171, 297, 297, 302, 302, 316, 333, 337, 341, 352, 352, 355, 355, 358, 358, 358, 358, 464, 467, 467, 470, 471, 471, 479, 479, 480, 480, 518, 530, 594, 595, 622, 628, 746, 746, 748, 748, 910, 910, 1014, 1014, 1016, 1016, 1091, 1091, 1093, 1093, 1150, 1153, 1228, 1228, 1230, 1231, 1231, 1296], "ζ = 1/3*": [-1, 26, 37, 37, 49, 51, 57, 62, 93, 94, 96, 104, 104, 108, 109, 115, 117, 123, 124, 132, 134, 138, 141, 144, 146, 147, 152, 154, 156, 167, 288, 289, 292, 295, 311, 316, 334, 347, 354, 357, 360, 360, 363, 364, 366, 370, 460, 462, 466, 466, 470, 471, 488, 492, 494, 497, 518, 529, 594, 595, 628, 631, 742, 747, 752, 761, 907, 912, 1019, 1028, 1033, 1045, 1083, 1087, 1096, 1110, 1153, 1161, 1227, 1229, 1230, 1241, 1244, 1264], "ζ = 1/2": [11, 17, 37, 47, 47, 64, 65, 68, 76, 93, 95, 98, 106, 107, 112, 115, 117, 121, 126, 135, 137, 141, 142, 142, 145, 148, 151, 154, 156, 166, 286, 288, 297, 297, 313, 318, 334, 345, 355, 357, 360, 362, 362, 362, 365, 369, 460, 461, 465, 467, 470, 471, 485, 485, 497, 499, 518, 529, 595, 595, 628, 630, 746, 747, 752, 758, 910, 910, 1020, 1021, 1028, 1049, 1084, 1088, 1093, 1107, 1156, 1158, 1227, 1230, 1231, 1232, 1247, 1268]}, "(0, 0, ζ)": {"ζ = 0": [0, 0, 0, 55, 55, 56, 69, 74, 74, 89, 89, 97, 97, 108, 108, 116, 116, 126, 126, 131, 135, 135, 137, 137, 137, 143, 156, 156, 170, 171, 297, 297, 302, 302, 316, 333, 337, 341, 352, 352, 355, 355, 358, 358, 358, 358, 464, 467, 467, 470, 471, 471, 479, 479, 480, 480, 518, 530, 594, 595, 622, 628, 746, 746, 748, 748, 910, 910, 1014, 1014, 1016, 1016, 1091, 1091, 1093, 1093, 1150, 1153, 1228, 1228, 1230, 1231, 1231, 1296], "ζ = 1/4*": [20, 20, 35, 54, 54, 60, 74, 74, 74, 85, 85, 95, 95, 111, 111, 111, 118, 118, 122, 122, 133, 133, 141, 141, 146, 147, 153, 153, 170, 171, 298, 298, 301, 301, 319, 333, 335, 340, 353, 353, 355, 355, 357, 357, 358, 358, 465, 467, 467, 470, 470, 470, 479, 479, 480, 480, 519, 528, 594, 595, 622, 626, 747, 747, 748, 748, 910, 910, 1014, 1014, 1015, 1015, 1091, 1091, 1092, 1092, 1149, 1151, 1228, 1228, 1231, 1231, 1244, 1289], "ζ = 1/2": [40, 40, 40, 40, 59, 59, 79, 79, 79, 79, 87, 87, 92, 92, 115, 115, 115, 115, 128, 128, 128, 128, 148, 148, 148, 148, 149, 149, 171, 171, 300, 300, 300, 300, 327, 327, 337, 337, 355, 355, 355, 355, 357, 357, 357, 357, 467, 467, 469, 469, 469, 469, 480, 480, 480, 480, 523, 523, 594, 594, 623, 623, 747, 747, 747, 747, 910, 910, 1015, 1015, 1015, 1015, 1092, 1092, 1092, 1092, 1148, 1148, 1229, 1229, 1229, 1229, 1269, 1269]}}, "density_of_states": {"bin_width_cm-1": 100, "percent_of_modes": [14, 21, 5, 14, 12, 5, 2, 5, 0, 2, 9, 3, 7], "percent_imaginary": "<0.1"}, "mean_frequency_cm-1": null, "zero_point_energy_meV_per_atom": null, "vibrational_entropy_J_per_K_mol_atoms": null, "isochoric_heat_capacity_J_per_K_mol_atoms": null}, "ground_state": {"method": "r²SCAN", "program": "our DFT code", "energy_above_hull_meV_per_atom": 59, "magnetic_order": "none"}, "notes_on_the_results": {"notes": ["The force constants are from frozen waves at 4 distinct wavevectors, on a superlattice that is at least 13 Å across. The softest waves were calculated again with more k-points. One more wave was calculated, where the interpolation was imaginary.", "It isn't settled whether any mode is imaginary. The lowest calculated mode is 4i cm⁻¹ at q = (1/3, 1/3, 1/6). That mode's stiffness is within the calculation's noise of zero. It has 80% of its kinetic energy on O and 14% on Yb. O moves furthest.", "The sums over the modes don't count as values, since they need every mode to be real, which is in doubt. With every imaginary mode taken as a real one of the same size, the sums over the zone give a mean frequency of 474 cm⁻¹, a zero-point energy of 88.1 meV per atom, and at 298 K an entropy of 20.9 and a heat capacity of 16.6 J/(K·mol of atoms). The lowest gap in the spectrum runs from 171 to 286 cm⁻¹.", "It's calculated as a metal, without LO–TO splitting, so if the real crystal has a gap, the top of each band of modes may be too low.", "The dispersion's lines are in the reciprocal axes of the conventional cell, and run from Γ up to the wave that doubles the primitive cell. A point with * is interpolated, which is least sure for the lowest branches, and can make a real mode imaginary. Here the interpolation may well make the lowest modes too soft.", "The remaining notes are on the crystal's structure and ground state.", "r²SCAN puts ytterbium's filled 4f states too high, which often closes a gap. In that functional the crystal's electrons nearly fill whole bands, so the real one may well be a semiconductor.", "Spin–orbit coupling takes the ground state's density of states at the Fermi level from 0.20 to 0.00 per eV per atom."]}, "run_times": {"this_property": ["Our DFT code, r²SCAN single point, 2 runs (28 atoms): 96 s (144 k-points) and 2.1 min (150 k-points) on 4 vCPUs (Intel Xeon).", "Our DFT code, r²SCAN single point, 140 runs: from 27 s (28 atoms, 144 k-points) to 10 min (168 atoms, 25 k-points) on 16 vCPUs, summing to 6.6 h.", "phonopy, phonon spectrum and thermal properties from given force constants (28 atoms): 3 s on 4 vCPUs (Intel Xeon).", "phonopy, phonon density of states from given force constants (28 atoms): 1 s on 4 vCPUs (Intel Xeon).", "phonopy, phonon dispersion from given force constants (28 atoms): 2 s on 4 vCPUs (Intel Xeon).", "Together these used 105 vCPU-hours."]}}